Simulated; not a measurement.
{"formula": "BaCaP4O12", "space_group": "P2_1/c", "property": "orbital make-up of the electronic states", "method": {"name": "r²SCAN, with Löwdin's projections of the states", "program": "our DFT code", "known_error": "In our tests on 61 crystals, our DFT code and VASP agreed within 0.05 eV on a centre and 1 point on a share nine times in ten, but another choice of orbitals often changes a share by 10 to 60% of itself, and typically moves a centre by 0.1 eV, or by 0.3 for an early metal's d and 0.7 for a metal's p."}, "notes": ["Our DFT code projects the states on free atoms' orbitals, made orthogonal by Löwdin's method, and our own script averages over energy, so counts and shares are approximate.", "A shell's centre is the mean energy of the middle 80% of its filled states, over all its element's atoms, and its marks are the means around their 10% and 90% points. Its count includes its share of the bonds, so a formally empty shell has one too.", "What a shell has below the lowest energy that is counted, as in the 2s bands of N, O and F, is left out, so its count can be short.", "Energies are from the valence-band top, and states are counted down to −12 eV, or −17 for Ba 5p. A shell may have gaps between its marks, so its centre is a mean and needn't be a level. Weight in a distant band can pull a mark far out, and the centre too.", "The shares of the highest filled and the lowest empty state are means over any states that are degenerate with them. Those within 0.3 eV can differ, since a flatter band nearby can outweigh that state.", "The empty d shells of Ba and Ca are projected on for the shares, and not for the counts.", "The d shells of Ba and Ca are wide enough to take in part of the neighbours' states, so their weight in the filled states can be too high.", "These states are calculated without spin–orbit coupling, which would split Ba 5p.", "The remaining notes are on the crystal's structure and ground state.", "The gap in r²SCAN is typically 20 to 30% too narrow, by our tests."], "caution": "Some of these results are doubtful; see the notes after them.", "structure": {"cell": {"a": 7.257, "b": 9.246, "c": 16.773, "beta": 114.65}, "sites": [["Ba", "4e", 0.1478, 0.1081, 0.1333], ["Ca", "4e", 0.3463, 0.7372, 0.8444], ["P", "4e", 0.0867, 0.1025, 0.3233], ["P", "4e", 0.2774, 0.7486, 0.5427], ["P", "4e", 0.3052, 0.5184, 0.1723], ["P", "4e", 0.3136, 0.1595, 0.9388], ["O", "4e", 0.0183, 0.7056, 0.2502], ["O", "4e", 0.0706, 0.5105, 0.1538], ["O", "4e", 0.1397, 0.654, 0.5651], ["O", "4e", 0.1904, 0.0399, 0.8838], ["O", "4e", 0.2007, 0.1861, 0.4136], ["O", "4e", 0.2166, 0.7253, 0.9473], ["O", "4e", 0.2304, 0.4988, 0.8089], ["O", "4e", 0.3006, 0.595, 0.0862], ["O", "4e", 0.3677, 0.1338, 0.6681], ["O", "4e", 0.3886, 0.1514, 0.0364], ["O", "4e", 0.4214, 0.6062, 0.2522], ["O", "4e", 0.4987, 0.1847, 0.9109]], "relaxed_in": "r²SCAN", "starting_structure": "a calculated one from the Materials Project"}, "values": {"filled_shells": {"Ba 5p": {"electrons_per_atom": 6.0, "centre_eV": -9.58, "lower_mark_eV": -9.8, "upper_mark_eV": -8.3}, "P 3p": {"electrons_per_atom": 1.1, "centre_eV": -5.39, "lower_mark_eV": -9.9, "upper_mark_eV": -1.7}, "O 2p": {"electrons_per_atom": 5.1, "centre_eV": -2.51, "lower_mark_eV": -6.8, "upper_mark_eV": -0.4}}, "shares_within_0.3_eV_of_the_valence_band_top_percent": {"O 2p": 96, "P 3p": 1, "the rest": 2}, "shares_within_0.3_eV_of_the_conduction_band_bottom_percent": {"Ba 5d": 4, "O 2p": 3, "Ca 3d": 2, "P 3p": 1, "the rest": 89}, "shares_of_the_highest_filled_state_percent": {"O 2p": 96, "P 3p": 1, "the rest": 2}, "shares_of_the_lowest_empty_state_percent": {"Ba 5d": 3, "Ca 3d": 2, "O 2p": 2, "P 3p": 1, "the rest": 92}}, "ground_state": {"method": "r²SCAN", "program": "our DFT code", "energy_above_hull_meV_per_atom": 0, "magnetic_order": "none"}, "notes_on_the_results": {"notes": ["The highest energy at which Ba 5p holds most of the states is −9.37 eV, with no empty range between that and the next filled states.", "The rest of the states lies in shells that aren't named, such as most elements' outer s, or in no orbital, as between the atoms. At the conduction-band bottom it is so large that the named shells are a poor description. Most metals' empty p shells aren't projected on, so their neighbours' counts and shares take in part of that weight."]}, "run_times": {"this_property": ["Our DFT code, r²SCAN single point with density of states, 2 runs (72 atoms, 36 k-points, 192-point k-mesh for the density of states): 4.9 to 6.1 min each on 16 vCPUs (AMD EPYC).", "Of these, the runs added for the analysis of the shells (methods run: r²SCAN) used 79 vCPU-minutes.", "Of these, the runs added for the analysis of the band edges (methods run: r²SCAN) used 98 vCPU-minutes.", "A calculation may also rest on runs that weren't added for it."]}}